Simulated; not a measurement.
{"formula": "Mo5Si3", "space_group": "I4/mcm", "property": "electric field gradients and quadrupole couplings", "method": {"name": "r²SCAN", "program": "dft", "known_error": "In our tests on 74 crystals, 83 quadrupole couplings of various elements lay typically 10% from the measured ones, and within 25% four times in five, though small ones can be far off."}, "notes": ["The gradients are for atoms at rest. Vzz is the tensor's principal value of largest size. A coupling is the size of eQVzz/h, for the isotope's tabulated quadrupole moment Q (Stone, IAEA, INDC(NDS)-0833, 2021). A site's number counts its element's sites in the structure's order."], "caution": "Some of these results are doubtful; see the notes after them.", "structure": {"cell": {"a": 9.644, "c": 4.891}, "sites": [["Mo", "4b", 0, 0.5, 0.25], ["Mo", "16k", 0.077, 0.224, 0], ["Si", "4a", 0, 0, 0.25], ["Si", "8h", 0.1672, 0.6672, 0]], "relaxed_in": "r²SCAN", "starting_structure": "a measured one from the Crystallography Open Database"}, "values": {"sites": {"Mo1": {"Vzz_1e21_V_per_m2": 2.28, "asymmetry": 0.0, "Vzz_axis": "along c (towards a neighbouring Mo)", "isotope": "95Mo", "quadrupole_coupling_size_MHz": 1.21, "highest_NQR_line_MHz": 0.364}, "Mo2": {"Vzz_1e21_V_per_m2": 4.59, "asymmetry": 0.72, "Vzz_axis": "along c", "isotope": "95Mo", "quadrupole_coupling_size_MHz": 2.44, "highest_NQR_line_MHz": 0.677}, "Si1": {"Vzz_1e21_V_per_m2": 3.35, "asymmetry": 0.0}, "Si2": {"Vzz_1e21_V_per_m2": 3.81, "asymmetry": 0.4}}}, "ground_state": {"method": "r²SCAN", "program": "dft", "energy_above_hull_meV_per_atom": 0, "magnetic_order": "none"}, "notes_on_the_results": {"notes": ["By Löwdin's projections, Mo1's d orbitals hold 5.40 electrons, and dxy + dx²−y² − (dxz + dyz)/2 − dz² is +0.07, with z along the axis of Vzz; Mo2's d orbitals hold 5.42 electrons, and dxy + dx²−y² − (dxz + dyz)/2 − dz² is +0.14, with z along the axis of Vzz. These counts move charge from anions to cations, so they compare only between sites with like neighbours, and to about 0.03 electron. A positive imbalance makes Vzz more positive, but uneven p orbitals, which aren't counted, often outweigh it.", "At Si1 and Si2, a coarser mesh of k-points may change the gradient by up to a quarter, or by 0.04 × 10²¹ V/m² where it is small."]}, "run_times": {"this_property": ["r²SCAN single point with electric field gradients (16 atoms, 1,029 k-points): 18 s on 16 vCPUs (Intel Xeon).", "r²SCAN single point with electric field gradients (16 atoms, 375 k-points): 26 s on 4 vCPUs (Intel Xeon).", "r²SCAN single point (16 atoms, 375 k-points): 49 s on 4 vCPUs (Intel Xeon).", "Together these used 9.8 vCPU-minutes."]}}